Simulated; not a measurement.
{"formula": "La8GeSe3S4", "space_group": "R-3m", "property": "relaxed structure and formation energy", "method": {"name": "r²SCAN+rVV10", "program": "dft"}, "notes": ["A learned potential took the relaxation's first steps, and DFT finished it. No distortion of lower symmetry was looked for, except any that an order of spins or orbitals brings, so the crystal may be unstable against one.", "The hull is built from a list of measured and predicted phases of these elements, in the same method. Most of those were relaxed by a learned potential and then loosely by DFT, which in a few left the potential's cell as it was.", "The states at the Fermi level are averaged over about 0.1 eV.", "A label such as La1 counts that element's sites, in the structure's order.", "The formation energy is relative to double hcp La, diamond Ge, trigonal Se and orthorhombic S₈.", "Our list of phases has no other structure of this formula, so none was compared."], "structure": {"cell": {"a": 8.49, "c": 20.772}, "sites": [["La", "6c", 0, 0, 0.2447], ["La", "18h", 0.1638, 0.8362, 0.0866], ["Ge", "3a", 0, 0, 0], ["Se", "9e", 0.5, 0, 0], ["S", "3b", 0, 0, 0.5], ["S", "9d", 0.5, 0, 0.5]], "relaxed_in": "r²SCAN+rVV10", "before_relaxation": {"source": "a calculated one from the Alexandria database", "space_group": "R-3m", "cell": {"a": 8.512, "c": 20.839}, "sites": [["La", "6c", 0, 0, 0.2444], ["La", "18h", 0.1642, 0.8358, 0.087], ["Ge", "3a", 0, 0, 0], ["Se", "9e", 0.5, 0, 0], ["S", "3b", 0, 0, 0.5], ["S", "9d", 0.5, 0, 0.5]]}}, "values": {"formation_energy_eV_per_atom": -2.235, "energy_above_hull_meV_per_atom": 12, "cohesive_energy_eV_per_atom": 5.88, "band_gap_eV": 0.0, "states_at_fermi_level_per_eV_per_atom": 0.46, "unenhanced_sommerfeld_coefficient_mJ_per_K2_per_mol_of_atoms": 1.09, "density_g_per_cm3": 5.95, "volume_Å3_per_atom": 27.02, "magnetic_order": "none", "dimensions_of_bonding": 3, "is_polar": false, "nearest_neighbours_Å": {"La–S": 2.94, "La–Ge": 3.01, "La–Se": 3.06}, "neighbours": {"La1": "3 S at 2.94 Å and 3 Se at 3.07 Å [LaS₃Se₃ octahedron]", "La2": "3 S (2 at 2.95 and 1 at 3.00 Å), 1 Ge at 3.01 Å and 2 Se at 3.06 Å", "Ge": "6 La at 3.01 Å [octahedron]", "Se": "6 La (4 at 3.06 and 2 at 3.07 Å)", "S1": "6 La at 3.00 Å", "S2": "6 La (2 at 2.94 and 4 at 2.95 Å)"}, "lowest_mixture_of_other_formulas": [{"formula": "LaS", "space_group": "Fm-3m", "share_of_atoms": 0.5, "formation_energy_eV_per_atom": -2.466, "structure_is_from": "the Materials Project"}, {"formula": "La4GeSe3", "space_group": "I4/mmm", "share_of_atoms": 0.5, "formation_energy_eV_per_atom": -2.027, "structure_is_from": "Alexandria"}], "energy_above_that_mixture_meV_per_atom": 12}, "notes_on_the_results": {"notes": ["Through its 3 Se and 3 S, La1 shares edges with 12 La, and corners with 6 La (La–S/Se–La 180°). Through its 2 Se and 3 S, La2 shares edges with 8 La, and corners with 9 La (La–S/Se–La 90 to 180°). That count leaves out Ge.", "No lower state came from starting with parallel or opposed spins."], "on_the_method": {"known_error": "On compounds with a large volume per atom in our tests, it missed measured formation enthalpies by 0.06 eV per atom and volumes by 1.7% on average. Its competing phases and elements may have used any of our builds. Put on one zero, their energies agreed within 0.13 meV per atom in nine of ten, but about one magnetic run in fifty ended in another state."}}, "run_times": {"relaxation_and_ground_state": ["The learned potential PET-MAD, first guess at the structure, which DFT may not use (16 atoms): 17 s on 4 vCPUs (AMD EPYC).", "r²SCAN+rVV10 single point, 3 runs (16 atoms): from 17 s (98 k-points, light settings) to 25 s (3×3×3 k-mesh, spin-polarised) on 4 vCPUs (AMD EPYC), summing to 60 s.", "r²SCAN+rVV10 single point, 9 runs: from 10 s to 16 s (both of those: 16 atoms, 108 k-points, spin-polarised, light settings) on 16 vCPUs (AMD EPYC), summing to 2.0 min.", "r²SCAN+rVV10 relaxation, 2 runs (16 atoms): 17 s (108 k-points, 5 steps) and 34 s (8×8×8 k-mesh, 4 steps) on 16 vCPUs (AMD EPYC).", "r²SCAN+rVV10 single point with band energies (16 atoms, 5×5×5 k-mesh, bands at 65 k-points): 21 s on 16 vCPUs (AMD EPYC).", "Together these used 56 vCPU-minutes."]}}